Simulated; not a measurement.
{"formula": "Ba2ZnGe", "space_group": "P2_1/m", "property": "optical response and colour of a metal", "method": {"name": "r²SCAN", "program": "dft", "known_error": "In our tests on 21 metals, its reflectance near 633 nm missed the measured one by 4 percentage points in the median, but by 19 to 28 in copper, TiN and AuAl₂, and in an earlier test by 38 in VN."}, "notes": ["The spectrum is that of independent particles, without local fields or spin–orbit coupling. The free electrons' damping isn't calculated, but taken as 0.1 eV. The transitions between bands are smeared by 0.1 eV, and their lifetimes, which would smooth peaks and dips, are left out.", "A reflectance is a flat surface's at normal incidence, and the colour is that of its mirror reflection in daylight. They and ε are means over polarisations. The film is free-standing and has that mean ε, and the sunlight is AM1.5G. The sphere is far smaller than the wavelength, and a value for a range is a mean over photon energy. The dip is the lowest clear local minimum from 390 to 750 nm, and its place is only rough."], "values": {"unscreened_plasma_energy_of_free_electrons_eV": null, "polarisation_of_plasmon_and_onset": "none, as they are those of the mean ε", "lowest_plasmon_eV": null, "interband_onset_eV": null, "reflectance_percent": {"450 nm": 46, "550 nm": 39, "633 nm": 42, "650 nm": 42}, "permittivity_at_633_nm": {"ε1": 3.6, "ε2": 13}, "dip_in_reflectance": {"wavelength_nm": 550, "reflectance_percent": 39}, "interband_ε2": {"0.5 eV": 21, "0.75 eV": 16, "1 eV": 15, "1.25 eV": 19, "1.5 eV": 17, "2 eV": 12, "3 eV": 9.1, "5 eV": 4.8}, "colour_CIELAB": {"L*": 70, "a*": 3, "b*": -5, "C*": 6}, "sunlight_absorbed_by_an_opaque_piece_percent": 56, "daylight_through_a_10_nm_film_percent": 35, "width_of_hyperbolic_range_eV": 0.0, "absorption_of_a_small_sphere_in_water_um2_per_um3": {"400 to 700 nm": 19, "700 to 1350 nm": 5.6}, "mean_interband_ε2_from_800_to_2500_nm": 17}, "structure": {"cell": {"a": 6.984, "b": 4.553, "c": 9.301, "beta": 109.77}, "sites": [["Ba", "2e", 0.2131, 0.25, 0.4241], ["Ba", "2e", 0.2262, 0.25, 0.9338], ["Zn", "2e", 0.6021, 0.25, 0.7732], ["Ge", "2e", 0.6272, 0.25, 0.2847]], "relaxed_in": "r²SCAN", "starting_structure": "a calculated one from the Alexandria database"}, "ground_state": {"method": "r²SCAN", "program": "dft", "energy_above_hull_meV_per_atom": 72, "magnetic_order": "none"}, "notes_on_the_results": {"notes": ["In this method it is a semimetal, whose few free carriers depend on how the Fermi level is smeared. Their plasma energy comes out about 0.9 eV (1.2 nearly perpendicular to the ab plane, 0.8 at 6° from a and 0.8 along b), which is too rough to count as a value, and the plasmon gets none either.", "Up to 8 eV, the mean ε₂ of the transitions between bands has a local peak of 19 at 1.3 eV. It is already over 1 at 0.3 eV, the lowest energy that is looked at, so no onset is given.", "At 633 nm, depending on the polarisation, the reflectance runs from 39 to 44%, a contrast of 5 points.", "The absorption of a small sphere of it in water has no strong, clear peak between 0.5 and 5 eV, but rises to 109 μm² per μm³ by 5 eV. The sphere's plasmon needs ε₁ near −3.5 and a small ε₂.", "From 2.58 eV to 4.72 eV, ε₁ is negative for one polarisation and positive for another. But to count as hyperbolic it has to be larger in size than ε₂ in both, and no such range is 0.05 eV wide. Within that stretch it comes nearest at 3.52 eV, where ε is −4.5 + 9.6i along b and 2.8 + 6.2i at 7° from c."]}, "run_times": {"this_property": ["r²SCAN single point with independent-particle optics (8 atoms, 240 k-points, 120-point k-mesh for the optics, 140 bands, k·p interpolation between the k-points): 1.9 min on 4 vCPUs (AMD EPYC)."]}}